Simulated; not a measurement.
{"formula": "Sc3Zn2Al", "space_group": "P4/mmm", "property": "electric field gradients and quadrupole couplings", "method": {"name": "r²SCAN", "program": "dft", "known_error": "In our tests on 74 crystals, 83 quadrupole couplings of various elements lay typically 10% from the measured ones, and within 25% four times in five, though small ones can be far off."}, "notes": ["The gradients are for atoms at rest. Vzz is the tensor's principal value of largest size. A coupling is the size of eQVzz/h, for the isotope's tabulated quadrupole moment Q (Stone, IAEA, INDC(NDS)-0833, 2021). A site's number counts its element's sites in the structure's order."], "caution": "Some of these results are doubtful; see the notes after them.", "structure": {"cell": {"a": 3.338, "c": 10.087}, "sites": [["Sc", "1a", 0, 0, 0], ["Sc", "2g", 0, 0, 0.3266], ["Zn", "2h", 0.5, 0.5, 0.1637], ["Al", "1d", 0.5, 0.5, 0.5]], "relaxed_in": "r²SCAN", "starting_structure": "a calculated one from the Alexandria database"}, "values": {"sites": {"Sc1": {"Vzz_1e21_V_per_m2": -0.06, "asymmetry": 0.0, "isotope": "45Sc", "quadrupole_coupling_size_MHz": 0.295, "highest_NQR_line_MHz": 0.063}, "Sc2": {"Vzz_1e21_V_per_m2": 0.07, "asymmetry": 0.0, "isotope": "45Sc", "quadrupole_coupling_size_MHz": 0.381, "highest_NQR_line_MHz": 0.082}, "Zn": {"Vzz_1e21_V_per_m2": 0.6, "asymmetry": 0.0, "isotope": "67Zn", "quadrupole_coupling_size_MHz": 1.77, "highest_NQR_line_MHz": 0.53}, "Al": {"Vzz_1e21_V_per_m2": -0.79, "asymmetry": 0.0, "Vzz_axis": "along c", "isotope": "27Al", "quadrupole_coupling_size_MHz": 2.79, "highest_NQR_line_MHz": 0.837}}}, "ground_state": {"method": "r²SCAN", "program": "dft", "energy_above_hull_meV_per_atom": 0, "magnetic_order": "none"}, "notes_on_the_results": {"notes": ["By Löwdin's projections, Al's p orbital along the axis of Vzz holds 1.03 electrons, and the two across it 0.86 each on average. These counts move charge from anions to cations, so they compare only between sites with like neighbours, and to about 0.03 electron. In our tests an imbalance of under 0.2 electron followed the gradient poorly.", "At Sc1, Sc2 and Zn, a coarser mesh of k-points may change the gradient by up to a quarter, or by 0.04 × 10²¹ V/m² where it is small."]}, "run_times": {"this_property": ["r²SCAN single point with electric field gradients (6 atoms, 3,468 k-points): 9 s on 16 vCPUs (AMD EPYC).", "r²SCAN single point with electric field gradients (6 atoms, 1,600 k-points): 21 s on 4 vCPUs (AMD EPYC).", "r²SCAN single point (6 atoms, 768 k-points): 15 s on 4 vCPUs (AMD EPYC).", "Together these used 4.8 vCPU-minutes."]}}